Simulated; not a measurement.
{"formula": "UO3", "space_group": "I4_1/amd", "property": "orbital make-up of the electronic states", "method": {"name": "r²SCAN, with Löwdin's projections of the states", "program": "our DFT code", "known_error": "In our tests on 61 crystals, our DFT code and VASP agreed within 0.05 eV on a centre and 1 point on a share nine times in ten, but another choice of orbitals often changes a share by 10 to 60% of itself, and typically moves a centre by 0.1 eV, or by 0.3 for an early metal's d and 0.7 for a metal's p."}, "notes": ["Our DFT code projects the states on free atoms' orbitals, made orthogonal by Löwdin's method, and our own script averages over energy, so counts and shares are approximate.", "A shell's centre is the mean energy of the middle 80% of its filled states, over all its element's atoms, and its marks are the means around their 10% and 90% points. Its count includes its share of the bonds, so a formally empty shell has one too.", "What a shell has below the lowest energy that is counted, as in the 2s bands of N, O and F, is left out, so its count can be short.", "Energies are from the valence-band top, and states are counted down to −12 eV. A shell may have gaps between its marks, so its centre is a mean and needn't be a level. Weight in a distant band can pull a mark far out, and the centre too.", "In reality the 5f states of U are much changed by spin–orbit coupling and by correlation, which are left out, so their figures are only a rough guide.", "The shares of the highest filled and the lowest empty state are means over any states that are degenerate with them. Those within 0.3 eV can differ, since a flatter band nearby can outweigh that state.", "The rest of the states lies in shells that aren't named, such as most elements' outer s, or in no orbital, as between the atoms. Most metals' empty p shells aren't projected on, so their neighbours' counts and shares take in part of that weight.", "The d shell of U is wide enough to take in part of the neighbours' states, so its weight in the filled states can be too high.", "The remaining notes are on the crystal's structure and ground state.", "A real form can lie above another if it is made at high pressure or temperature. DFT can also misrank two forms, as r²SCAN puts rutile above anatase, and hcp Co above bcc.", "Where empty 5f levels set the gap, that in r²SCAN can be far narrower than a hybrid functional's, and we haven't tested it against measurement.", "With spin–orbit coupling a gap in r²SCAN is usually too narrow, so it needn't be nearer the real one than the gap without."], "caution": "The crystal's structure or ground state is in some doubt; see the notes after the results.", "values": {"filled_shells": {"U 6d": {"electrons_per_atom": 1.6, "centre_eV": -3.15, "lower_mark_eV": -4.2, "upper_mark_eV": -1.5}, "U 5f": {"electrons_per_atom": 2.5, "centre_eV": -1.73, "lower_mark_eV": -3.1, "upper_mark_eV": -0.4}, "O 2p": {"electrons_per_atom": 4.4, "centre_eV": -2.21, "lower_mark_eV": -3.8, "upper_mark_eV": -0.6}}, "shares_within_0.3_eV_of_the_valence_band_top_percent": {"O 2p": 71, "U 5f": 19, "U 6d": 1, "the rest": 8}, "shares_within_0.3_eV_of_the_conduction_band_bottom_percent": {"U 5f": 98, "O 2p": 1}, "shares_of_the_highest_filled_state_percent": {"O 2p": 72, "U 5f": 18, "the rest": 9}, "shares_of_the_lowest_empty_state_percent": {"U 5f": 99, "O 2p": 1}}, "structure": {"origin_choice": 2, "cell": {"a": 6.941, "c": 19.967}, "sites": [["U", "8c", 0, 0, 0], ["U", "8e", 0, 0.25, 0.1874], ["O", "16h", 0, 0.0071, 0.4338], ["O", "16h", 0, 0.0485, 0.0923], ["O", "16h", 0, 0.0554, 0.7652]], "relaxed_in": "r²SCAN", "starting_structure": "a measured one from the Crystallography Open Database"}, "ground_state": {"method": "r²SCAN", "program": "our DFT code", "energy_above_hull_meV_per_atom": 34, "magnetic_order": "none"}, "notes_on_the_results": {"notes": ["The remaining notes are on the crystal's structure and ground state.", "The crystal's relaxation began in space group Fddd with 32 atoms in the primitive cell, and ended within 0.03 Å of the higher symmetry of space group I4_1/amd.", "The crystal lies 34 meV per atom above another structure of this formula, one from our own calculations in space group I4/mmm."]}, "run_times": {"this_property": ["Our DFT code, r²SCAN single point with density of states (32 atoms, 4×4×4 k-mesh, 9×9×9 k-mesh for the density of states): 2.8 min on 16 vCPUs (Intel Xeon)."]}}